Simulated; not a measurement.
{"formula": "Ce3BiO4Cl4", "space_group": "Pmm2", "property": "refractive index and optical absorption", "method": {"name": "r²SCAN+U by independent particles, moved to HSE06's gap, without excitons, local fields, phonons or spin–orbit coupling", "program": "dft", "known_error": "We have no test on magnets, and in our tests on 54 other crystals with direct gaps over 1.2 eV, it missed the refractive index measured below the gap by 3% on average."}, "notes": ["Spin–orbit coupling, which is left out, splits a partly filled f shell, and may change the gap and this spectrum markedly.", "The onsets share the error of HSE06's gap. We have no test on such magnets, and in our tests on 44 magnetic insulators of 3d metals HSE06 missed the measured gap by 0.7 eV on average.", "The remaining notes are on the crystal's structure and ground state.", "In our tests on UO₂, CeO₂ and CeF₃, the gap in r²SCAN+U was about 1 to 3 eV too narrow (against the measured gaps in Chen and Kaltsoyannis, J. Phys. Chem. C 126, 11426, 2022; Lukens et al., Chemical Science, 2023; and Itoh et al., Journal of Luminescence, 2009).", "With spin–orbit coupling a gap in r²SCAN+U is usually too narrow, so it needn't be nearer the real one than the gap without.", "r²SCAN+U can choose the wrong magnetic order, or give one to a crystal that really has none."], "caution": "Some of these results are doubtful; see the notes after them.", "values": {"refractive_index_at_long_wavelengths": 2.0, "electronic_permittivity": 3.99, "refractive_index_at_589_nm": 2.03, "refractive_index_at_589_nm_by_polarisation": {"along a": 2.05, "along b": 2.05, "along c": 2.0}, "birefringence_at_long_wavelengths": 0.056, "birefringence_at_589_nm": 0.059, "abbe_number": 40, "onset_of_direct_absorption_at_1_per_μm_eV": 3.7, "onset_above_band_gap_eV": 0.46, "onset_of_direct_absorption_at_10_per_μm_eV": 6.25, "direct_absorption_at_589_nm_per_μm": 0, "efficiency_of_an_ideal_solar_cell_0.5_μm_thick_by_direct_absorption_percent": 0.6}, "structure": {"cell": {"a": 4.022, "b": 8.081, "c": 7.061}, "sites": [["Ce", "1a", 0, 0, 0], ["Ce", "2h", 0.5, 0.2482, 0.3567], ["Bi", "1b", 0, 0.5, 0.0224], ["O", "1c", 0.5, 0, 0.1813], ["O", "1d", 0.5, 0.5, 0.1765], ["O", "2g", 0, 0.2572, 0.1771], ["Cl", "1a", 0, 0, 0.5337], ["Cl", "1b", 0, 0.5, 0.5338], ["Cl", "2h", 0.5, 0.2355, 0.8064]], "relaxed_in": "r²SCAN+U (U = 1 eV on Ce)", "starting_structure": "a calculated one, made by putting other elements into a structure from the Materials Project or the Crystallography Open Database and relaxing it with the learned potential PET-OMat"}, "ground_state": {"method": "r²SCAN+U", "program": "dft", "energy_above_hull_meV_per_atom": 0, "magnetic_order": "ferromagnetic", "kind_of_order_is_decided_in_this_method": false}, "notes_on_the_results": {"notes": ["Every transition is moved up by 1.79 eV, which makes the least direct gap 3.28 eV, as in HSE06. The band gap in HSE06 is 3.25 eV, and without phonons nothing is absorbed between the two.", "The transition across r²SCAN+U's least direct gap, at Γ, is forbidden or nearly so: its Kane energy 2|p|²/m is under 0.01 eV. No transition at that point up to 3.0 eV higher has a mean Kane energy of 1 eV.", "Direct absorption that is under 1 per μm, but can still matter in a thick piece, begins at the least direct gap of 3.28 eV.", "Some polarisation reaches 1 per μm at 3.67 eV, and at 3.77 eV all of them do, a spread of 0.11 eV. By axis, it is first reached at 3.77 eV along a, 3.71 eV along b and 3.67 eV along c.", "Up to 10 eV, the mean ε₂, smoothed by 0.1 eV, has a peak of 5.9 at 8.5 eV.", "The shift exceeds the gap that it corrects, so the strength of the absorption near the edge is uncertain. Where that absorption is strong, the index is uncertain too, even at long wavelengths. In a magnet one shift for all transitions is crude, and those within an ion's own shell, which colour many such crystals, are missing. With Bi, spin–orbit coupling could lower the edge by anything from almost nothing to about 1.2 eV, and no value from this spectrum is corrected for that. If p, d or f levels of Bi form a band edge, spin–orbit coupling mixes them, which can brighten a weak or forbidden transition, though not one that parity forbids, and can shrink the spread between polarisations. r²SCAN+U misplaces the f levels of Ce, so the transitions from or to them are unreliable.", "The remaining notes are on the crystal's structure and ground state.", "The magnetic order is undecided, since the lowest states are too close to rank with confidence.", "The gap depends on the order: in r²SCAN+U and on the same k-points, another state, with opposed spins and no net moment, has a gap that is 0.10 eV wider."]}, "run_times": {"this_property": ["HSE06 single point with band energies (12 atoms, 45 k-points, bands at 7 k-points, spin-polarised): 11 min on 16 vCPUs (Intel Xeon).", "r²SCAN+U single point with independent-particle optics, 2 runs (12 atoms, 200 k-points, spin-polarised): 77 s (1 k-point for the optics, 54 empty bands) and 10 min (82 empty bands, k·p interpolation between the k-points) on 16 vCPUs.", "Together these used 6.0 vCPU-hours."]}}